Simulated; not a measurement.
{"material": "amorphous In₅₀Zn₅₀ oxide", "family": "amorphous oxide semiconductors", "design": {"base": "In", "second": "Zn", "second_percent": 50, "third": null, "third_percent": 0, "fourth": null, "fourth_percent": 0}, "nominal_atomic_percent": {"In": 22.22, "O": 55.56, "Zn": 22.22}, "method": "One cell of this glass, which learned potentials quenched from the melt and DFT then relaxed. One cell's values scatter about the glass's. Springs kept the hot anions from pairing. So fast a quench leaves more disorder than a real glass has, and the composition may really crystallise or unmix. VASP then calculated the cells in r²SCAN+rVV10 at one k-point, without spin. A cell counts as relaxed if no force is over 0.15 eV/Å. A learned potential proposes how the ions follow a strain or a field, and directions in which it slides are pinned. That can leave one cell's modulus a fifth too high. The moduli are Voigt's averages, an upper bound. Neighbours are counted within 1.32 times the cation's usual distance to its three nearest anions, and their means are over the cations. The mean bond length averages each kind of bond's median. The formation energy is from the elements' crystals and molecules, whose runs had their own cutoff and k-meshes, with no correction. The electrons' responses are plain r²SCAN's. ε∞ is from our DFT code, by perturbation theory on a 3×3×3 mesh, with the cells as VASP had relaxed them. The ions' part of κ is VASP's, with Born charges from a finite field at one k-point. The spectrum is VASP's, of independent electrons on a 3×3×3 mesh, with the empty bands raised by HSE06's shift. Tauc's line is fitted where α is 30,000 to 200,000 per cm, and no gap is given where it ends well below the cells' lowest transitions. The index is at 633 nm, from our DFT code's ε∞, with that spectrum's dispersion.", "check_against_measurements": {"summary": "Against measurements on dense films and bulk glasses of oxides and oxynitrides, this method's mean error, and its root-mean-square error in a change, were: density 1% low and 5% (45 cases); Young's modulus 18% low and 21% (29 cases); index 1% high and 3% (34 cases); dielectric constant κ 3% low and 37% (76 cases); Tauc gap 13% low and 23% (31 cases, and 1 with no value). Over amorphous materials of all sorts, they were 1% high and 2% for 50 bond lengths, and 1% high and 13% for 53 coordination numbers. No formation energy or thermal conductivity was compared. Those cases had ε∞ from VASP's finite field at one k-point, so the index and κ with our DFT code's ε∞ haven't been compared with measurements.", "properties": {"density": {"bar": "met", "least_change_taken_as_resolved": "12%"}, "Young's modulus": {"bar": "missed, with an error in a change of 21% (23% among films), against a bar of 11% and 64% for predicting no change", "least_change_taken_as_resolved": "26%"}, "refractive index": {"bar": "missed, with an error in a change of 4.1% among films, against a bar of 3.5% and 19% for predicting no change", "least_change_taken_as_resolved": "7%"}, "dielectric constant κ": {"bar": "missed, with an error in a change of 37% (45% among films), against a bar of 15% and 90% for predicting no change", "least_change_taken_as_resolved": "57%"}, "mean bond length": {"bar": "missed, with an error in a change of 2.7% among films, against a bar of 2% and 22% for predicting no change", "least_change_taken_as_resolved": "4%"}, "mean coordination number": {"bar": "missed, with an error in a change of 13% (15% among films), against a bar of 10% and 69% for predicting no change", "least_change_taken_as_resolved": "17%"}}}, "atoms_in_the_cell": {"In": 22, "O": 55, "Zn": 22}, "density_g_per_cm3": 6.337, "youngs_modulus_gpa": 96.145, "mean_coordination": 4.773, "mean_bond_length_angstrom": 2.08, "formation_energy_ev_per_atom": -1.673, "static_dielectric_constant": 14.573, "refractive_index": 2.227, "bulk_modulus_gpa": 96.721, "shear_modulus_gpa": 36.027, "electronic_dielectric_constant": 4.533, "hse06_gap_between_levels_at_gamma_ev": 2.132, "failures": [], "structure_from_the_learned_potential": {"cubic_cell_side_angstrom": 10.871, "positions_angstrom": {"In": [[6.41, 6.578, 6.75], [4.271, 3.837, 6.406], [1.695, 3.552, 9.023], [0.972, 8.674, 6.523], [6.43, 9.328, 4.316], [4.199, 9.011, 6.725], [10.125, 0.911, 1.373], [5.264, 6.032, 3.763], [7.191, 1.805, 2.314], [7.953, 9.233, 1.213], [2.322, 9.656, 1.078], [8.671, 5.891, 2.128], [9.806, 5.401, 7.218], [10.341, 3.905, 3.934], [9.999, 2.134, 6.935], [9.411, 3.396, 10.266], [4.599, 1.095, 4.84], [7.497, 3.499, 5.239], [9.411, 10.662, 4.734], [5.848, 9.189, 9.596], [3.762, 6.135, 8.751], [4.433, 1.406, 8.74]], "O": [[10.828, 3.884, 5.985], [10.201, 4.824, 1.038], [6.732, 5.46, 5.083], [5.584, 2.875, 5.071], [8.205, 8.913, 5.384], [8.631, 0.049, 2.768], [0.178, 2.367, 2.733], [9.88, 7.28, 10.158], [5.598, 10.472, 5.954], [5.243, 7.759, 5.22], [9.103, 7.937, 2.383], [3.647, 5.05, 4.841], [6.087, 8.721, 2.353], [1.385, 7.875, 1.699], [6.617, 5.757, 1.992], [0.738, 10.549, 2.273], [1.302, 10.041, 10.07], [2.113, 5.434, 10.172], [2.516, 10.004, 5.975], [4.876, 5.716, 10.534], [2.769, 3.652, 1.718], [2.606, 7.847, 7.835], [8.351, 3.188, 3.416], [2.76, 1.894, 4.333], [3.411, 2.671, 9.925], [1.282, 5.064, 3.75], [3.75, 1.837, 6.825], [9.39, 1.621, 8.893], [8.448, 1.99, 0.623], [7.423, 10.013, 8.395], [5.446, 4.909, 7.754], [8.277, 6.872, 7.685], [1.089, 1.823, 7.912], [4.259, 10.249, 8.587], [5.267, 7.692, 8.105], [6.998, 7.817, 10.722], [0.174, 0.957, 5.363], [10.79, 8.974, 4.614], [9.411, 10.266, 0.007], [10.635, 4.567, 8.959], [5.656, 2.835, 1.34], [9.299, 5.707, 4.1], [7.687, 4.665, 10.022], [10.409, 9.456, 7.794], [4.002, 8.653, 0.002], [2.611, 4.749, 7.451], [3.892, 6.465, 2.274], [0.428, 2.312, 10.751], [3.533, 0.383, 1.511], [6.541, 10.628, 0.22], [5.904, 0.408, 3.34], [6.44, 1.845, 8.533], [0.237, 6.708, 6.217], [8.303, 1.271, 5.87], [8.338, 3.851, 7.112]], "Zn": [[1.97, 1.003, 6.355], [6.992, 0.544, 7.105], [6.884, 3.732, 8.473], [8.618, 8.855, 7.421], [7.949, 0.62, 9.866], [2.016, 6.491, 2.771], [9.561, 7.457, 4.734], [8.124, 6.602, 9.73], [10.445, 9.03, 9.74], [0.341, 0.778, 9.392], [0.319, 6.018, 10.475], [0.897, 3.541, 1.335], [5.331, 7.28, 0.972], [2.799, 9.101, 9.3], [3.407, 5.186, 0.765], [2.825, 3.72, 3.643], [1.264, 0.96, 3.629], [10.836, 8.75, 2.642], [5.203, 10.387, 1.642], [6.198, 4.458, 0.496], [3.868, 2.194, 0.942], [1.598, 5.304, 5.779]]}}, "structure_relaxed_by_dft": {"cubic_cell_side_angstrom": 10.828, "positions_angstrom": {"In": [[6.405, 6.578, 6.718], [4.265, 3.842, 6.377], [1.691, 3.549, 9.003], [0.982, 8.662, 6.468], [6.422, 9.304, 4.295], [4.195, 8.997, 6.689], [10.1, 0.89, 1.357], [5.207, 6.05, 3.747], [7.159, 1.771, 2.286], [7.917, 9.18, 1.22], [2.292, 9.57, 1.072], [8.6, 5.802, 2.174], [9.792, 5.393, 7.194], [10.316, 3.846, 3.932], [9.967, 2.134, 6.907], [9.388, 3.387, 10.235], [4.588, 1.095, 4.829], [7.465, 3.517, 5.182], [9.384, 10.612, 4.717], [5.818, 9.163, 9.566], [3.749, 6.133, 8.725], [4.428, 1.419, 8.723]], "O": [[10.826, 3.867, 5.974], [10.156, 4.801, 1.058], [6.682, 5.462, 5.046], [5.546, 2.9, 4.984], [8.177, 8.875, 5.378], [8.592, 0.025, 2.756], [0.184, 2.316, 2.719], [9.845, 7.254, 10.086], [5.602, 10.445, 5.939], [5.214, 7.756, 5.193], [9.017, 7.857, 2.421], [3.6, 5.07, 4.836], [6.053, 8.66, 2.351], [1.299, 7.777, 1.583], [6.552, 5.702, 2.007], [0.727, 10.455, 2.264], [1.292, 10.003, 10.037], [2.115, 5.43, 10.153], [2.532, 9.988, 5.888], [4.876, 5.69, 10.478], [2.776, 3.634, 1.73], [2.593, 7.827, 7.774], [8.316, 3.196, 3.351], [2.743, 1.886, 4.34], [3.389, 2.653, 9.916], [1.25, 5.023, 3.715], [3.775, 1.846, 6.806], [9.36, 1.62, 8.851], [8.423, 1.973, 0.614], [7.394, 9.982, 8.38], [5.442, 4.911, 7.718], [8.265, 6.859, 7.646], [1.107, 1.822, 7.882], [4.245, 10.224, 8.546], [5.257, 7.678, 8.073], [6.975, 7.792, 10.679], [0.175, 0.954, 5.336], [10.756, 8.924, 4.582], [9.369, 10.207, 0.017], [10.6, 4.552, 8.931], [5.626, 2.786, 1.312], [9.245, 5.637, 4.146], [7.668, 4.643, 10.001], [10.388, 9.484, 7.739], [3.975, 8.624, 10.823], [2.621, 4.737, 7.448], [3.835, 6.476, 2.265], [0.44, 2.299, 10.709], [3.465, 0.353, 1.584], [6.5, 10.595, 0.243], [5.874, 0.399, 3.323], [6.438, 1.845, 8.526], [0.261, 6.694, 6.2], [8.271, 1.283, 5.821], [8.314, 3.857, 7.059]], "Zn": [[1.976, 1.032, 6.316], [6.984, 0.561, 7.08], [6.871, 3.737, 8.433], [8.596, 8.839, 7.406], [7.904, 0.64, 9.829], [1.953, 6.444, 2.717], [9.51, 7.41, 4.719], [8.087, 6.572, 9.687], [10.397, 9.0, 9.68], [0.341, 0.763, 9.336], [0.339, 6.034, 10.503], [0.906, 3.524, 1.345], [5.315, 7.239, 0.963], [2.774, 9.087, 9.231], [3.416, 5.157, 0.77], [2.809, 3.705, 3.648], [1.291, 0.907, 3.604], [10.758, 8.669, 2.608], [5.149, 10.324, 1.646], [6.167, 4.416, 0.487], [3.828, 2.144, 0.967], [1.616, 5.297, 5.757]]}}, "run_times": ["r²SCAN response to a field in our DFT code, 4 runs (99 atoms): 29 to 34 s each on one H100."]}